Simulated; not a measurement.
{"formula": "BaSbS2F", "space_group": "P4/nmm", "property": "Mössbauer parameters", "of": {"nucleus": "121Sb"}, "method": {"name": "r²SCAN", "program": "dft", "known_error": "In our tests its isomer shifts missed 16 measured ones by 0.5 mm/s on average, and its quadrupole couplings missed 83 measured ones of various elements, three of them Sb's, by 10% in the median."}, "notes": ["The parameters are for atoms at rest. Velocities are for the γ ray of 37.13 keV. The coupling is eQVzz, for the ground level's tabulated quadrupole moment Q of −543 mb (Stone, IAEA, INDC(NDS)-0833, 2021).", "The isomer shift is against InSb, from the density at the nucleus by a straight line that is fitted to the measured shifts of 16 sites. In our tests that line put InSb itself at +0.47 mm/s, and not at zero. How well it ranks similar crystals hasn't been tested.", "Spin–orbit coupling is left out, which can move the gradients at and beside Sb. In our tests it moved some heavy elements' by next to nothing, and Bi's in Bi₂Se₃ by over half."], "caution": "The crystal's structure or ground state is in some doubt; see the notes after the results.", "values": {"sites": {"Sb": {"isomer_shift_mm_per_s": -6.26, "quadrupole_coupling_mm_per_s": 12.45, "Vzz_1e21_V_per_m2": -28.4, "asymmetry": 0, "Vzz_axis": "along c (towards a neighbouring S)"}}}, "structure": {"origin_choice": 2, "cell": {"a": 4.101, "c": 14.302}, "sites": [["Ba", "2c", 0.25, 0.25, 0.1139], ["Sb", "2c", 0.25, 0.25, 0.6275], ["S", "2c", 0.25, 0.25, 0.3847], ["S", "2c", 0.25, 0.25, 0.7934], ["F", "2a", 0.75, 0.25, 0]], "relaxed_in": "r²SCAN", "starting_structure": "a calculated one from the Open Quantum Materials Database"}, "ground_state": {"method": "r²SCAN", "program": "dft", "energy_above_hull_meV_per_atom": 96, "magnetic_order": "none"}, "notes_on_the_results": {"notes": ["By Löwdin's projections, Sb's valence shell holds 1.86 s and 2.32 p electrons, of which the p orbital along the axis of Vzz holds 0.84 electrons, and the two across it 0.74 each on average. These counts move charge from anions to cations, so they compare only between sites with like neighbours, and to about 0.03 electron. In our tests an imbalance of under 0.2 electron followed the gradient poorly. In a few test crystals an s electron was worth about −19 mm/s of shift, and a p electron +1.", "The remaining notes are on the crystal's structure and ground state.", "The crystal lies 96 meV per atom above another structure of this formula, one built by analogy with a form of BaSbSe₂F, in space group P-1.", "In r²SCAN, a gap as narrow as this crystal's is often half the real one, or less."]}, "run_times": {"this_property": ["r²SCAN single point with electric field gradients (10 atoms, 243 k-points): 10 s on 4 vCPUs (AMD EPYC).", "r²SCAN single point (10 atoms, 243 k-points): 11 s on 4 vCPUs (AMD EPYC).", "Together these used 84 vCPU-seconds."]}}